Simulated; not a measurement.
{"formula": "BaSr(O2)2", "space_group": "C2/m", "property": "dielectric response", "method": {"name": "r²SCAN perturbation theory, at 0 K", "program": "dft", "known_error": "In our tests against measurements, in r²SCAN, electronic permittivities of main-group and closed-shell compounds were typically 4% too high (65 crystals), and static ones under 20 were 4% off (85, mostly measured at room temperature)."}, "notes": ["The indices and the reflectance, at normal incidence, hold well below the gap and above the vibrations, and the polarisability is by Clausius and Mossotti's relation. A single permittivity is a mean over directions, and the single index and the reflectance follow from the mean electronic permittivity. The principal indices are listed lowest first, and the birefringence is their spread.", "Tensors have x along a and y in the plane of a and b, and a Born tensor is that of the atom at its site's listed position, with a row for each direction of the field. An element's sites are numbered in the structure's order.", "The listed frequencies are harmonic, at Γ and transverse, with each degenerate set given once. Stability away from Γ wasn't calculated.", "The remaining notes are on the crystal's structure and ground state.", "The gap in r²SCAN is typically 20 to 30% too narrow, by our tests."], "values": {"static_permittivity": 16.7, "electronic_permittivity": 3.27, "ionic_permittivity": 13.4, "refractive_index": 1.81, "principal_refractive_indices": [1.775, 1.777, 1.869], "birefringence": 0.093, "reflectance_below_the_gap": 0.083, "electronic_polarisability_Å3_per_formula_unit": 9.6, "static_permittivity_tensor": [[18.9, 0, -5.3], [0, 15.7, 0], [-5.3, 0, 15.6]], "electronic_permittivity_tensor": [[3.48, 0, -0.06], [0, 3.16, 0], [-0.06, 0, 3.16]], "born_charges_e": [{"site": "Ba", "mean": 2.8, "tensor": [[2.7, 0, 0.06], [0, 2.97, 0], [-0.15, 0, 2.73]]}, {"site": "Sr", "mean": 2.63, "tensor": [[2.61, 0, 0.11], [0, 2.64, 0], [0.1, 0, 2.63]]}, {"site": "O1", "mean": -1.35, "tensor": [[-1.33, 0, 0.02], [0, -1.27, 0], [0.01, 0, -1.45]]}, {"site": "O2", "mean": -1.37, "tensor": [[-1.33, 0, -0.1], [0, -1.54, 0], [0.01, 0, -1.23]]}], "infrared_active_frequencies_cm-1": [55, 105, 130, 142, 162, 177, 240, 245, 246], "permittivity_that_each_adds": [3.33, 0.0, 3.22, 0.07, 2.72, 2.34, 0.29, 0.52, 0.96], "other_optical_frequencies_cm-1": [69, 199, 219, 302, 904, 910], "highest_polar_longitudinal_frequency_cm-1": 388}, "structure": {"cell": {"a": 6.689, "b": 5.196, "c": 5.378, "beta": 91.02}, "sites": [["Ba", "2a", 0, 0, 0], ["Sr", "2d", 0, 0.5, 0.5], ["O", "4i", 0.1111, 0, 0.4974], ["O", "4i", 0.3957, 0, 0.044]], "relaxed_in": "r²SCAN", "starting_structure": "a calculated one from the Open Quantum Materials Database"}, "ground_state": {"method": "r²SCAN", "program": "dft", "energy_above_hull_meV_per_atom": 37, "magnetic_order": "none"}, "notes_on_the_results": {"notes": ["Of the 13.4 that the ions add to the mean permittivity, 3.33 comes from the vibration at 55 cm⁻¹ (kinetic energy 63% Sr, 27% Ba and 10% O), 3.22 from that at 130 cm⁻¹ (72% O and 28% Sr) and 2.72 from that at 162 cm⁻¹ (83% O and 13% Ba). The polar vibrations' mean frequency, weighted by what each adds and taken over inverse squares, is 95 cm⁻¹.", "The lowest optical vibration's kinetic energy is 63% Sr, 27% Ba and 10% O, and the highest one's 100% O.", "The structure's symmetry forbids piezoelectricity."]}, "run_times": {"this_property": ["r²SCAN DFPT Γ-point phonons, permittivity and Born charges with their ground state (6 atoms, 108 k-points, 108-point k-mesh for the density and further k-points of its own for the field's response): 11 s on 16 vCPUs (AMD EPYC)."]}}